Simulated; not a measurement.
{"formula": "TaAsO4", "space_group": "C2/m", "property": "spin–orbit splittings at the band edges", "method": {"name": "r²SCAN with spin–orbit coupling", "program": "dft", "known_error": "In our tests on 11 semiconductors with no atom heavier than tellurium, r²SCAN's split-off energies were typically 5% under the measured ones (in Carrier and Wei, arXiv:cond-mat/0403409), while its gaps are usually too narrow, and its spin splittings have had only one test against measurement (Sakano et al., arXiv:1205.3005)."}, "notes": ["The bands, and so the gap, were made self-consistent with spin–orbit coupling, with no atom moved.", "The crystal has an inversion, which with time reversal keeps every level twofold, so no band's spins are split.", "Coordinates of k are in the reciprocal axes of the conventional cell.", "The remaining notes are on the crystal's structure and ground state.", "In a wide-gap oxide of Ti, V, Nb, Ta, Mo or W, the gap in r²SCAN+rVV10 is typically 0 to 15% below the measured edge of absorption, by our tests."], "structure": {"cell": {"a": 7.962, "b": 6.381, "c": 6.88, "beta": 107.61}, "sites": [["Ta", "4i", 0.1964, 0, 0.0593], ["As", "4i", 0.3386, 0, 0.6836], ["O", "4i", 0.0103, 0, 0.1843], ["O", "4i", 0.4352, 0, 0.2608], ["O", "8j", 0.1935, 0.3135, 0.1295]], "relaxed_in": "r²SCAN+rVV10", "starting_structure": "a calculated one from the Alexandria database"}, "values": {"r²SCAN_gap_without_the_coupling_eV": 3.79, "r²SCAN_gap_with_the_coupling_eV": 3.74, "valence_top_at": "near k = (0.52, 0.02, −0.15)", "conduction_bottom_at": "near k = (0.77, 0.01, −0.27)", "valence_spin_splitting_meV": 0, "valence_spin_splitting_coefficient_α_eV_Å": 0, "conduction_spin_splitting_meV": 0, "conduction_spin_splitting_coefficient_α_eV_Å": 0}, "ground_state": {"method": "r²SCAN+rVV10", "program": "dft", "energy_above_hull_meV_per_atom": 43, "magnetic_order": "none"}, "notes_on_the_results": {"notes": ["Without the coupling, neither edge is a threefold level that lies clear of the other bands, so no split-off energy is given.", "The remaining notes are on the crystal's structure and ground state.", "Another structure of this formula, one built by analogy with a form of BiTaO₄, in space group P-1, lies 18 meV per atom below the crystal."]}, "run_times": {"this_property": ["r²SCAN single point, 2 runs (12 atoms): 7 s (60 k-points) and 13 s (240 k-points) on 4 vCPUs (AMD EPYC).", "r²SCAN single point with band energies (12 atoms, 60 k-points, bands at 115 k-points): 7 s on 16 vCPUs (AMD EPYC).", "r²SCAN single point with band energies, 2 runs (12 atoms, 60 k-points): 8 s (bands at 15 k-points) and 12 s (bands at 64 k-points) on 4 vCPUs (AMD EPYC).", "r²SCAN+SOC single point with band energies (12 atoms, 60 k-points, with a search for the band edges over many further k-points): 11 s on 16 vCPUs (AMD EPYC).", "Together these used 7.5 vCPU-minutes."]}}